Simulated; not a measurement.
{"formula": "Cs2TaI4Br2", "space_group": "C2/m", "property": "effective masses", "method": {"name": "r²SCAN+rVV10 without spin–orbit coupling or phonons, as the bare bands' conductivity masses, averaged over each edge's carriers at 300 K", "program": "The DFT code and BoltzTraP2 26.3.1", "known_error": "We have no test on magnets or on bands as narrow as its holes', whose masses depend strongly on the functional, and whose real carriers often hop as small polarons."}, "notes": ["A carrier's mass is the harmonic mean over directions.", "The distance to the next band is the least at one k-point, among the states within 0.1 eV of the edge.", "Spin–orbit coupling on its heavy atoms can change the masses markedly.", "The moments are held in their order, which a real crystal may have lost at 300 K. Another order, even of nearly the same energy, can halve or double a heavy mass.", "Values are capped at 50 mₑ. A heavier mass is only rough, and the interpolation's noise can make it far too light.", "The remaining notes are on the crystal's structure and ground state.", "Without a U, the gap in r²SCAN+rVV10 of a compound with moments on an open d shell can be several times too narrow.", "The magnetic orders were compared without spin–orbit coupling, which is strong on Ta, and can change which is lowest.", "r²SCAN+rVV10 can choose the wrong magnetic order, or give one to a crystal that really has none."], "caution": "Some of these results are doubtful; see the notes after them.", "structure": {"cell": {"a": 10.467, "b": 11.713, "c": 7.821, "beta": 131.76}, "sites": [["Cs", "4g", 0, 0.2649, 0], ["Ta", "2c", 0, 0, 0.5], ["I", "4h", 0, 0.2415, 0.5], ["I", "4i", 0.2198, 0, 0.9832], ["Br", "4i", 0.2558, 0, 0.5315]], "relaxed_in": "r²SCAN+rVV10", "starting_structure": "a calculated one, made by putting other elements into a structure from the Materials Project or the Crystallography Open Database and relaxing it with the learned potential PET-OMat"}, "values": {"electron_mass_mₑ": 1.6, "electron_masses_by_direction_mₑ": {"along b": 0.97, "along a": 1.3, "normal to the ab plane": "over 50"}, "electron_density_of_states_mass_mₑ": 2.4, "effective_density_of_conduction_states_at_300_K_per_cm3": 9.4e+19, "distance_to_the_next_conduction_band_of_its_spin_eV": 0.06, "hole_mass_mₑ": 8.8, "hole_masses_by_direction_mₑ": {"along b": 5.8, "normal to the ab plane": 8.0, "along a": 24}, "hole_density_of_states_mass_mₑ": 6.0, "effective_density_of_valence_states_at_300_K_per_cm3": 3.7e+20, "distance_to_the_next_valence_band_of_its_spin_eV": 1.17}, "ground_state": {"method": "r²SCAN+rVV10", "program": "dft", "energy_above_hull_meV_per_atom": 0, "magnetic_order": "antiferromagnetic"}, "notes_on_the_results": {"notes": ["Electrons: 0.97 mₑ along b, 1.27 along a and 69 normal to the ab plane, with a harmonic mean of 1.64. Their density-of-states mass, with all bands and valleys, is 2.41 mₑ. At the edge's own wavevector, the next band of its spin lies 0.29 eV higher. Among the states within 0.1 eV of the edge, that vertical distance falls to about 0.06 eV.", "The gap of these bands, 0.54 eV, is well under HSE06's, 1.34, so their edges may be other states than the real ones, or have other shapes.", "The magnetic cell is twice as large as the crystal's primitive cell. That folds the bands, so the next band can be the same one, brought from another wavevector."]}, "run_times": {"this_property": ["r²SCAN+rVV10 single point with band energies, 6 runs (18 atoms, 64 k-points, spin-polarised): from 26 s (bands at 23 k-points) to 3.0 min (bands at 320 k-points) on 16 vCPUs (Intel Xeon), summing to 9.7 min.", "BoltzTraP2, band interpolation and Boltzmann transport (18 atoms, 8 bands, 405 irreducible k-points): 7 s on 4 vCPUs (AMD EPYC).", "Together these used 2.6 vCPU-hours."]}}